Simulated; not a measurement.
{"formula": "Ca10V6O25", "space_group": "P-6", "property": "electronic permittivity and Born charges", "method": {"name": "HSE06 perturbation theory, with the ions held, on the structure from r²SCAN", "program": "dft", "known_error": "In our tests of HSE06 on 19 crystals without moments, the electronic permittivity was typically 2% from the measured one, and at worst 35% too low."}, "notes": ["The indices and the reflectance, at normal incidence, hold well below the gap and above the vibrations, and the polarisability is by Clausius and Mossotti's relation. A single permittivity is a mean over directions, and the single index and the reflectance follow from the mean electronic permittivity. The principal indices are listed lowest first, and the birefringence is their spread.", "Tensors have x along a and y in the plane of a and b, and a Born tensor is that of the atom at its site's listed position, with a row for each direction of the field. An element's sites are numbered in the structure's order.", "The structure's stability wasn't tested in HSE06.", "The remaining notes are on the crystal's structure and ground state.", "In our tests on thirteen oxides of pentavalent V, the gap in r²SCAN was from 13% narrower than the measured one to 30% wider, and more often wider."], "caution": "The crystal's structure or ground state is in some doubt; see the notes after the results.", "structure": {"cell": {"a": 9.944, "c": 6.86}, "sites": [["Ca", "2g", 0, 0, 0.2448], ["Ca", "2h", "1/3", "2/3", 0.2512], ["Ca", "3j", 0.4591, 0.1013, 0], ["Ca", "3k", 0.3834, 0.3233, 0.5], ["V", "3j", 0.0862, 0.72, 0], ["V", "3k", 0.0264, 0.3044, 0.5], ["O", "1e", "2/3", "1/3", 0], ["O", "3j", 0.0241, 0.8504, 0], ["O", "3j", 0.19, 0.4749, 0], ["O", "3k", 0.076, 0.8802, 0.5], ["O", "3k", 0.1582, 0.4981, 0.5], ["O", "6l", 0.0215, 0.6002, 0.1979], ["O", "6l", 0.3436, 0.097, 0.3069]], "relaxed_in": "r²SCAN", "starting_structure": "a calculated one from the Materials Project"}, "values": {"electronic_permittivity": 3.21, "refractive_index": 1.79, "principal_refractive_indices": [1.781, 1.796, 1.796], "birefringence": 0.015, "reflectance_below_the_gap": 0.08, "electronic_polarisability_Å3_per_formula_unit": 59.5, "electronic_permittivity_tensor": [[3.23, 0, 0], [0, 3.23, 0], [0, 0, 3.17]], "born_charges_e": [{"site": "Ca1", "mean": 2.6, "tensor": [[2.56, -0.19, 0], [0.19, 2.56, 0], [0, 0, 2.67]]}, {"site": "Ca2", "mean": 2.54, "tensor": [[2.53, -0.22, 0], [0.22, 2.53, 0], [0, 0, 2.54]]}, {"site": "Ca3", "mean": 2.48, "tensor": [[2.43, 0.1, 0], [0.09, 2.77, 0], [0, 0, 2.25]]}, {"site": "Ca4", "mean": 2.55, "tensor": [[2.11, 0.01, 0], [-0.2, 2.69, 0], [0, 0, 2.83]]}, {"site": "V1", "mean": 3.56, "tensor": [[3.83, -0.35, 0], [-0.53, 3.46, 0], [0, 0, 3.39]]}, {"site": "V2", "mean": 3.46, "tensor": [[3.16, 0.26, 0], [0.2, 3.95, 0], [0, 0, 3.29]]}, {"site": "O1", "mean": -2.36, "tensor": [[-2.84, 0.17, 0], [-0.17, -2.84, 0], [0, 0, -1.41]]}, {"site": "O2", "mean": -1.98, "tensor": [[-2.51, 1.46, 0], [1.37, -2.15, 0], [0, 0, -1.28]]}, {"site": "O3", "mean": -1.77, "tensor": [[-2.33, 0.93, 0], [0.98, -1.94, 0], [0, 0, -1.05]]}, {"site": "O4", "mean": -1.83, "tensor": [[-2.76, -0.71, 0], [-0.72, -1.62, 0], [0, 0, -1.13]]}, {"site": "O5", "mean": -1.98, "tensor": [[-1.14, -0.53, 0], [-0.53, -3.53, 0], [0, 0, -1.26]]}, {"site": "O6", "mean": -1.84, "tensor": [[-1.09, 0.01, 0.22], [0.08, -1.75, 0.75], [0.25, 0.87, -2.68]]}, {"site": "O7", "mean": -1.72, "tensor": [[-1.05, 0.16, 0.2], [0.13, -1.78, 0.87], [0.26, 0.98, -2.35]]}]}, "ground_state": {"method": "r²SCAN", "program": "dft", "energy_above_hull_meV_per_atom": 0, "magnetic_order": "none"}, "notes_on_the_results": {"notes": ["The remaining notes are on the crystal's structure and ground state.", "The crystal's relaxation began in space group P3 with 41 atoms in the primitive cell, and ended within 0.03 Å of the higher symmetry of space group P-6.", "Learned potentials relaxed some other structures of this formula and put them higher, and DFT didn't calculate them, so one may still be lower."]}, "run_times": {"this_property": ["HSE06 single point (41 atoms, 9 k-points): 66 s on 16 vCPUs (Intel Xeon).", "HSE06 DFPT permittivity and Born charges with their ground state (41 atoms, 9 k-points, further k-points of its own for the field's response): 3.0 min on 32 vCPUs (Intel Xeon).", "Together these used 1.9 vCPU-hours."]}}